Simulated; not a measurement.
{"formula": "CuMn3(PO4)4", "space_group": "Pm", "property": "magnetic ground state among collinear orders", "method": {"name": "r²SCAN", "program": "dft", "known_error": "On oxides and halides that come out as metals without a U in our tests, it told rightly whether a magnet has a net moment or is an antiferromagnet in 25 of 44, and gave moments to 32 of 38 that have no magnetic order. Its competing phases and elements may have used any of our builds. Put on one zero, their energies agreed within 0.13 meV per atom in nine of ten, but about one magnetic run in fifty ended in another state."}, "notes": ["The moments are spins alone, and a site's is that within a sphere whose radius is about 0.4 of its atom's shortest bond.", "A label such as Mn1 counts that element's sites, in the structure's order.", "r²SCAN binds monovalent Cu in oxides too weakly against divalent Cu and the metal, by about 0.1 eV for each Cu atom in our test against measurement. So it makes Cu₂O unstable against CuO and Cu, though the real one is stable.", "Plain r²SCAN's moments in the antiferromagnetic metals that we tested were about right where the measured ones are large, but 1 to 2 μB too high where those are about 2 μB or less. Plain r²SCAN also gives moments, small or large, to many metals that have no magnetic order.", "Without a U, r²SCAN can turn an insulating oxide or halide with moments into a metal."], "caution": "Some of these results are doubtful; see the notes after them.", "structure": {"cell": {"a": 4.747, "b": 5.811, "c": 9.604, "beta": 90.53}, "sites": [["Cu", "1a", -0.0057, 0, 0.011], ["Mn", "1a", 0.342, 0, 0.5073], ["Mn", "1b", 0.4745, 0.5, 0.0668], ["Mn", "1b", 0.8356, 0.5, 0.5697], ["P", "1a", 0.5095, 0, 0.1968], ["P", "1a", 0.8096, 0, 0.6969], ["P", "1b", 0.3026, 0.5, 0.3807], ["P", "1b", 1.0288, 0.5, 0.886], ["O", "1a", 0.1255, 0, 0.6677], ["O", "1a", 0.1928, 0, 0.18], ["O", "1a", 0.5772, 0, 0.3543], ["O", "1a", 0.7592, 0, 0.8509], ["O", "1b", 0.0684, 0.5, 0.7281], ["O", "1b", 0.2454, 0.5, 0.2242], ["O", "1b", 0.6204, 0.5, 0.4067], ["O", "1b", 0.7134, 0.5, 0.9134], ["O", "2c", 0.1912, 0.2983, 0.9568], ["O", "2c", 0.1549, 0.2944, 0.4537], ["O", "2c", 0.6543, 0.2116, 0.1271], ["O", "2c", 0.6569, 0.2051, 0.6216]], "relaxed_in": "r²SCAN", "starting_structure": "a calculated one from the Materials Project"}, "values": {"magnetic_order": "antiferromagnetic", "kind_of_order_is_decided_in_this_method": false, "net_moment_μB_per_formula_unit": 0.0, "site_moments_μB": {"Cu": [0.77, -0.77], "Mn1": [3.15, -3.15], "Mn2": [2.88, -2.88], "Mn3": [3.19, -3.19], "O2": [0.07, -0.07], "O4": [0.04, -0.04], "O9": [0.05, -0.05]}, "list_of_orders": [{"order": "the ground state's order (spins opposed in all of the Cu–Mn2 pairs at 3.71 Å, none of the Mn1–Mn3 pairs at 3.83 Å, all of the Cu–Mn1 pairs at 5.01 Å and half of the Mn2–Mn3 pairs at 5.10 Å)", "energy_meV_per_magnetic_atom": -12.6}, {"order": "spins opposed in all of the Cu–Mn2 pairs at 3.71 Å, none of the Mn1–Mn3 pairs at 3.83 Å, none of the Cu–Mn1 pairs at 5.01 Å and all of the Mn2–Mn3 pairs at 5.10 Å", "energy_meV_per_magnetic_atom": -12.3}, {"order": "Cu opposed to Mn (spins opposed in all of the Cu–Mn2 pairs at 3.71 Å, none of the Mn1–Mn3 pairs at 3.83 Å, all of the Cu–Mn1 pairs at 5.01 Å and none of the Mn2–Mn3 pairs at 5.10 Å)", "energy_meV_per_magnetic_atom": -12.2}, {"order": "parallel spins", "energy_meV_per_magnetic_atom": 0}]}, "ground_state": {"method": "r²SCAN", "program": "dft", "energy_above_hull_meV_per_atom": 36}, "notes_on_the_results": {"notes": ["By their coarse meshes of k-points, the list's energies can be several meV off.", "In r²SCAN+U the crystal comes out ferrimagnetic instead.", "The magnetic order is undecided, since the lowest states are too close to rank with confidence. One of them has a net moment of 5.5 μB per formula unit, and the values are for another. Spins are opposed in all of the Cu–Mn2 pairs at 3.73 Å and in none of the Mn1–Mn3 pairs at 3.78 Å.", "This is the lowest state found from 33 collinear starts. The list's distances and energies, per Cu or Mn atom, are from rougher runs with fewer k-points, on the structure relaxed from parallel spins. With the two compared states relaxed and with the full k-points, this state lies 14.6 meV per Cu or Mn atom below parallel spins. The list leaves out further states, from −11.9 up."]}}